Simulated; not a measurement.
{"formula": "SrAuSn", "space_group": "Pnma", "property": "plasma frequency and Fermi velocity", "method": {"name": "r²SCAN", "program": "The DFT code and BoltzTraP2 26.3.1", "known_error": "In our tests on 28 metals, its plasma frequencies missed the measured ones by 13% in the median and were mostly too high, most of all in the magnets Fe and FeSn, at 1.7 and 2.6 times the measured."}, "notes": ["BoltzTraP2 interpolated the bands from 5184 irreducible k-points. The sums over the Fermi surface are at 300 K, without spin–orbit coupling. The plasma frequency is Drude's, unscreened. All electrons are taken to have one mean free path λ, which isn't calculated. Correlations that make electrons heavier are left out."], "structure": {"cell": {"a": 23.676, "b": 4.844, "c": 8.315}, "sites": [["Sr", "4c", 0.0024, 0.25, 0.2139], ["Sr", "4c", 0.1661, 0.25, 0.2927], ["Sr", "4c", 0.3333, 0.25, 0.2082], ["Au", "4c", 0.0927, 0.25, 0.9146], ["Au", "4c", 0.2401, 0.25, 0.9138], ["Au", "4c", 0.4327, 0.25, 0.9158], ["Sn", "4c", 0.0665, 0.25, 0.5887], ["Sn", "4c", 0.269, 0.25, 0.5829], ["Sn", "4c", 0.3982, 0.25, 0.5842]], "relaxed_in": "r²SCAN", "starting_structure": "a measured one from the Crystallography Open Database"}, "values": {"plasma_frequency_eV": 2.38, "rms_fermi_velocity_1e5_m_per_s": 4.33, "resistivity_times_mean_free_path_1e-16_ohm_m2": 42.7, "lowest_plasma_frequency_eV": 1.31, "highest_plasma_frequency_eV": 3.0, "resistivity_times_mean_free_path_along_best_axis_1e-16_ohm_m2": 26.3, "resistivity_times_mean_free_path_along_worst_axis_1e-16_ohm_m2": 116}, "ground_state": {"method": "r²SCAN", "program": "dft", "energy_above_hull_meV_per_atom": 0, "magnetic_order": "none"}, "notes_on_the_results": {"notes": ["The plasma frequency is 3.00 eV along b, 2.50 along c and 1.31 along a, with a root mean square of 2.38. On their own k-mesh, these sums have 0.31 states per eV and atom at the Fermi level.", "The resistivity times λ is 26.3 × 10⁻¹⁶ Ω m² along b, 42.2 along c and 116 along a, with a harmonic mean of 42.7."]}, "run_times": {"this_property": ["r²SCAN single point with band energies, 29 runs (36 atoms, 48 k-points): from 54 s (bands at 27 k-points) to 4.8 min (bands at 300 k-points) on 16 vCPUs (AMD EPYC), summing to 83 min.", "BoltzTraP2, band interpolation and Boltzmann transport, 6 runs (36 atoms): from 2 s (13 bands, 27 irreducible k-points) to 24 s (14 bands, 1,976 irreducible k-points) on 4 vCPUs (AMD EPYC), summing to 43 s.", "BoltzTraP2, band interpolation and Boltzmann transport (36 atoms, 14 bands, 5,184 irreducible k-points): 99 s on 32 vCPUs (AMD EPYC).", "Together these used 23 vCPU-hours."]}}